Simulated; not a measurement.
{"formula": "Y3Ge6N11", "space_group": "P4bm", "property": "infrared spectrum", "method": {"name": "r²SCAN, from the harmonic vibrations at Γ and the Born charges", "program": "dft", "known_error": "In our tests of r²SCAN on 200 measured infrared and Raman lines of 41 crystals, half of the frequencies were within 1.6% and nine in ten within 7%, soft ones worst, but no intensity was compared with a measurement."}, "notes": ["By symmetry, the optical modes are 12B1 + 16B2, seen in Raman spectra alone; 16A1 + 30E, seen in both Raman and infrared spectra; and 13A2, seen in neither.", "Only a few kinds of bond are examined in naming a mode's motion, so it may also stretch others.", "The lines are at their harmonic, transverse frequencies, and a negative one is imaginary. Stability away from Γ wasn't calculated. Intensities are areas, averaged over directions and for a mole of the formula as it's written. A relative one has the largest as 100, and is null where symmetry forbids the line. Brackets give the direction of the field that is absorbed. Only the main shares of the kinetic energy are given.", "The remaining notes are on the crystal's structure and ground state.", "The gap in r²SCAN is typically 20 to 30% too narrow, by our tests."], "caution": "Some of these results are doubtful; see the notes after them.", "values": {"infrared_active_lines": 46, "strongest_line_cm-1": null, "as_calculated_for_the_unstable_structure": {"strongest_line_cm-1": 794, "its_intensity_km_per_mol": 2327, "total_intensity_km_per_mol": 22163, "highest_polar_longitudinal_frequency_cm-1": 1046, "lines": [{"frequency_cm-1": -150, "symmetry": "E (⊥ c)", "relative_intensity": 19, "raman_active": true, "kinetic_energy": "N 92%"}, {"frequency_cm-1": 66, "symmetry": "B1", "relative_intensity": null, "raman_active": true, "kinetic_energy": "Y 65%, N 23%"}, {"frequency_cm-1": 70, "symmetry": "E (⊥ c)", "relative_intensity": 0, "raman_active": true, "kinetic_energy": "Y 70%, Ge 17%"}, {"frequency_cm-1": 77, "symmetry": "A2", "relative_intensity": null, "raman_active": false, "kinetic_energy": "Y 52%, N 26%, Ge 22%"}, {"frequency_cm-1": 78, "symmetry": "B2", "relative_intensity": null, "raman_active": true, "kinetic_energy": "Y 76%"}, {"frequency_cm-1": 94, "symmetry": "A1 (∥ c)", "relative_intensity": 0, "raman_active": true, "kinetic_energy": "Ge 46%, Y 30%, N 25%"}, {"frequency_cm-1": 99, "symmetry": "E (⊥ c)", "relative_intensity": 1, "raman_active": true, "kinetic_energy": "Y 46%, Ge 41%"}, {"frequency_cm-1": 117, "symmetry": "E (⊥ c)", "relative_intensity": 28, "raman_active": true, "kinetic_energy": "Y 52%, Ge 30%, N 18%"}, {"frequency_cm-1": 130, "symmetry": "B2", "relative_intensity": null, "raman_active": true, "kinetic_energy": "Ge 80%, N 17%"}, {"frequency_cm-1": 130, "symmetry": "A1 (∥ c)", "relative_intensity": 3, "raman_active": true, "kinetic_energy": "Y 82%"}, {"frequency_cm-1": 132, "symmetry": "A2", "relative_intensity": null, "raman_active": false, "kinetic_energy": "Y 44%, Ge 38%, N 18%"}, {"frequency_cm-1": 133, "symmetry": "B1", "relative_intensity": null, "raman_active": true, "kinetic_energy": "Ge 77%, N 22%"}, {"frequency_cm-1": 146, "symmetry": "A1 (∥ c)", "relative_intensity": 0, "raman_active": true, "kinetic_energy": "Y 58%, Ge 32%"}, {"frequency_cm-1": 148, "symmetry": "E (⊥ c)", "relative_intensity": 12, "raman_active": true, "kinetic_energy": "Y 46%, Ge 44%"}, {"frequency_cm-1": 153, "symmetry": "A2", "relative_intensity": null, "raman_active": false, "kinetic_energy": "Y 56%, Ge 36%"}, {"frequency_cm-1": 158, "symmetry": "E (⊥ c)", "relative_intensity": 18, "raman_active": true, "kinetic_energy": "Y 63%, Ge 27%"}, {"frequency_cm-1": 169, "symmetry": "B1", "relative_intensity": null, "raman_active": true, "kinetic_energy": "N 53%, Ge 24%, Y 23%"}, {"frequency_cm-1": 169, "symmetry": "E (⊥ c)", "relative_intensity": 0, "raman_active": true, "kinetic_energy": "Y 48%, Ge 36%, N 16%"}, {"frequency_cm-1": 170, "symmetry": "B2", "relative_intensity": null, "raman_active": true, "kinetic_energy": "Y 52%, N 33%"}, {"frequency_cm-1": 174, "symmetry": "A1 (∥ c)", "relative_intensity": 6, "raman_active": true, "kinetic_energy": "Y 67%, Ge 29%"}, {"frequency_cm-1": 177, "symmetry": "E (⊥ c)", "relative_intensity": 0, "raman_active": true, "kinetic_energy": "Y 43%, Ge 37%, N 20%"}, {"frequency_cm-1": 189, "symmetry": "B2", "relative_intensity": null, "raman_active": true, "kinetic_energy": "Y 41%, N 37%, Ge 22%"}, {"frequency_cm-1": 190, "symmetry": "A2", "relative_intensity": null, "raman_active": false, "kinetic_energy": "Ge 78%, N 19%"}, {"frequency_cm-1": 197, "symmetry": "E (⊥ c)", "relative_intensity": 2, "raman_active": true, "kinetic_energy": "Ge 64%, Y 19%, N 17%"}, {"frequency_cm-1": 218, "symmetry": "B1", "relative_intensity": null, "raman_active": true, "kinetic_energy": "Ge 56%, N 42%"}, {"frequency_cm-1": 222, "symmetry": "A1 (∥ c)", "relative_intensity": 0, "raman_active": true, "kinetic_energy": "N 78%, Ge 17%"}, {"frequency_cm-1": 222, "symmetry": "E (⊥ c)", "relative_intensity": 0, "raman_active": true, "kinetic_energy": "Ge 67%, N 25%"}, {"frequency_cm-1": 227, "symmetry": "B2", "relative_intensity": null, "raman_active": true, "kinetic_energy": "N 47%, Ge 38%, Y 15%"}, {"frequency_cm-1": 232, "symmetry": "A2", "relative_intensity": null, "raman_active": false, "kinetic_energy": "Ge 56%, Y 26%, N 18%"}, {"frequency_cm-1": 245, "symmetry": "B1", "relative_intensity": null, "raman_active": true, "kinetic_energy": "Ge 71%, N 27%"}, {"frequency_cm-1": 249, "symmetry": "E (⊥ c)", "relative_intensity": 1, "raman_active": true, "kinetic_energy": "Ge 50%, Y 29%, N 21%"}, {"frequency_cm-1": 257, "symmetry": "B2", "relative_intensity": null, "raman_active": true, "kinetic_energy": "N 61%, Ge 38%"}, {"frequency_cm-1": 259, "symmetry": "A2", "relative_intensity": null, "raman_active": false, "kinetic_energy": "Ge 67%, N 28%"}, {"frequency_cm-1": 264, "symmetry": "B1", "relative_intensity": null, "raman_active": true, "kinetic_energy": "Ge 75%, N 25%"}, {"frequency_cm-1": 266, "symmetry": "E (⊥ c)", "relative_intensity": 7, "raman_active": true, "kinetic_energy": "N 55%, Ge 44%"}, {"frequency_cm-1": 279, "symmetry": "E (⊥ c)", "relative_intensity": 0, "raman_active": true, "kinetic_energy": "Ge 61%, N 27%"}, {"frequency_cm-1": 292, "symmetry": "A2", "relative_intensity": null, "raman_active": false, "kinetic_energy": "N 51%, Ge 39%"}, {"frequency_cm-1": 292, "symmetry": "A1 (∥ c)", "relative_intensity": 2, "raman_active": true, "kinetic_energy": "N 79%"}, {"frequency_cm-1": 297, "symmetry": "B2", "relative_intensity": null, "raman_active": true, "kinetic_energy": "N 49%, Ge 43%"}, {"frequency_cm-1": 304, "symmetry": "A1 (∥ c)", "relative_intensity": 4, "raman_active": true, "kinetic_energy": "Ge 55%, N 43%"}, {"frequency_cm-1": 304, "symmetry": "E (⊥ c)", "relative_intensity": 2, "raman_active": true, "kinetic_energy": "N 65%, Ge 26%"}, {"frequency_cm-1": 319, "symmetry": "A1 (∥ c)", "relative_intensity": 24, "raman_active": true, "kinetic_energy": "Ge 60%, N 28%"}, {"frequency_cm-1": 322, "symmetry": "E (⊥ c)", "relative_intensity": 22, "raman_active": true, "kinetic_energy": "N 55%, Ge 42%"}, {"frequency_cm-1": 323, "symmetry": "B2", "relative_intensity": null, "raman_active": true, "kinetic_energy": "Ge 67%, N 32%"}, {"frequency_cm-1": 330, "symmetry": "E (⊥ c)", "relative_intensity": 58, "raman_active": true, "kinetic_energy": "Ge 52%, N 47%"}, {"frequency_cm-1": 350, "symmetry": "B2", "relative_intensity": null, "raman_active": true, "kinetic_energy": "Ge 66%, N 33%"}, {"frequency_cm-1": 355, "symmetry": "E (⊥ c)", "relative_intensity": 59, "raman_active": true, "kinetic_energy": "N 68%, Ge 26%"}, {"frequency_cm-1": 368, "symmetry": "E (⊥ c)", "relative_intensity": 0, "raman_active": true, "kinetic_energy": "Ge 74%, N 24%"}, {"frequency_cm-1": 372, "symmetry": "B1", "relative_intensity": null, "raman_active": true, "kinetic_energy": "N 60%, Ge 34%"}, {"frequency_cm-1": 373, "symmetry": "A1 (∥ c)", "relative_intensity": 7, "raman_active": true, "kinetic_energy": "Ge 54%, N 45%"}, {"frequency_cm-1": 391, "symmetry": "B2", "relative_intensity": null, "raman_active": true, "kinetic_energy": "Ge 56%, N 42%"}, {"frequency_cm-1": 417, "symmetry": "A1 (∥ c)", "relative_intensity": 0, "raman_active": true, "kinetic_energy": "Ge 67%, N 28%"}, {"frequency_cm-1": 421, "symmetry": "E (⊥ c)", "relative_intensity": 18, "raman_active": true, "kinetic_energy": "N 86%"}, {"frequency_cm-1": 428, "symmetry": "A2", "relative_intensity": null, "raman_active": false, "kinetic_energy": "N 75%, Ge 24%"}, {"frequency_cm-1": 441, "symmetry": "B2", "relative_intensity": null, "raman_active": true, "kinetic_energy": "N 80%, Ge 20%"}, {"frequency_cm-1": 444, "symmetry": "A1 (∥ c)", "relative_intensity": 34, "raman_active": true, "kinetic_energy": "N 72%, Ge 27%"}, {"frequency_cm-1": 554, "symmetry": "B1", "relative_intensity": null, "raman_active": true, "kinetic_energy": "N 83%, Ge 17%", "motion": "stretches Ge–N"}, {"frequency_cm-1": 566, "symmetry": "B1", "relative_intensity": null, "raman_active": true, "kinetic_energy": "N 86%", "motion": "stretches Ge–N"}, {"frequency_cm-1": 566, "symmetry": "E (⊥ c)", "relative_intensity": 3, "raman_active": true, "kinetic_energy": "N 87%", "motion": "stretches Ge–N"}, {"frequency_cm-1": 584, "symmetry": "A2", "relative_intensity": null, "raman_active": false, "kinetic_energy": "N 93%", "motion": "stretches Ge–N"}, {"frequency_cm-1": 589, "symmetry": "E (⊥ c)", "relative_intensity": 66, "raman_active": true, "kinetic_energy": "N 83%, Ge 16%", "motion": "stretches Ge–N"}, {"frequency_cm-1": 601, "symmetry": "E (⊥ c)", "relative_intensity": 2, "raman_active": true, "kinetic_energy": "N 85%", "motion": "stretches Ge–N"}, {"frequency_cm-1": 602, "symmetry": "B2", "relative_intensity": null, "raman_active": true, "kinetic_energy": "N 85%", "motion": "stretches Ge–N"}, {"frequency_cm-1": 609, "symmetry": "E (⊥ c)", "relative_intensity": 40, "raman_active": true, "kinetic_energy": "N 91%", "motion": "stretches Ge–N"}, {"frequency_cm-1": 622, "symmetry": "A1 (∥ c)", "relative_intensity": 82, "raman_active": true, "kinetic_energy": "N 91%", "motion": "stretches Ge–N"}, {"frequency_cm-1": 631, "symmetry": "A2", "relative_intensity": null, "raman_active": false, "kinetic_energy": "N 86%", "motion": "stretches Ge–N"}, {"frequency_cm-1": 635, "symmetry": "B2", "relative_intensity": null, "raman_active": true, "kinetic_energy": "N 86%", "motion": "stretches Ge–N"}, {"frequency_cm-1": 639, "symmetry": "A1 (∥ c)", "relative_intensity": 50, "raman_active": true, "kinetic_energy": "N 88%", "motion": "stretches Ge–N"}, {"frequency_cm-1": 728, "symmetry": "B1", "relative_intensity": null, "raman_active": true, "kinetic_energy": "N 92%", "motion": "stretches Ge–N"}, {"frequency_cm-1": 742, "symmetry": "E (⊥ c)", "relative_intensity": 84, "raman_active": true, "kinetic_energy": "N 91%", "motion": "stretches Ge–N"}, {"frequency_cm-1": 746, "symmetry": "B2", "relative_intensity": null, "raman_active": true, "kinetic_energy": "N 92%", "motion": "stretches Ge–N"}, {"frequency_cm-1": 750, "symmetry": "E (⊥ c)", "relative_intensity": 20, "raman_active": true, "kinetic_energy": "N 93%", "motion": "stretches Ge–N"}, {"frequency_cm-1": 754, "symmetry": "A1 (∥ c)", "relative_intensity": 93, "raman_active": true, "kinetic_energy": "N 92%", "motion": "stretches Ge–N"}, {"frequency_cm-1": 781, "symmetry": "A2", "relative_intensity": null, "raman_active": false, "kinetic_energy": "N 93%", "motion": "stretches Ge–N"}, {"frequency_cm-1": 787, "symmetry": "B1", "relative_intensity": null, "raman_active": true, "kinetic_energy": "N 92%", "motion": "stretches Ge–N"}, {"frequency_cm-1": 794, "symmetry": "E (⊥ c)", "relative_intensity": 100, "raman_active": true, "kinetic_energy": "N 94%", "motion": "stretches Ge–N"}, {"frequency_cm-1": 815, "symmetry": "A1 (∥ c)", "relative_intensity": 0, "raman_active": true, "kinetic_energy": "N 95%", "motion": "stretches Ge–N"}, {"frequency_cm-1": 816, "symmetry": "E (⊥ c)", "relative_intensity": 0, "raman_active": true, "kinetic_energy": "N 95%", "motion": "stretches Ge–N"}, {"frequency_cm-1": 820, "symmetry": "A2", "relative_intensity": null, "raman_active": false, "kinetic_energy": "N 92%", "motion": "stretches Ge–N"}, {"frequency_cm-1": 826, "symmetry": "B2", "relative_intensity": null, "raman_active": true, "kinetic_energy": "N 96%", "motion": "stretches Ge–N"}, {"frequency_cm-1": 847, "symmetry": "A1 (∥ c)", "relative_intensity": 2, "raman_active": true, "kinetic_energy": "N 94%", "motion": "stretches Ge–N"}, {"frequency_cm-1": 859, "symmetry": "A2", "relative_intensity": null, "raman_active": false, "kinetic_energy": "N 92%", "motion": "stretches Ge–N"}, {"frequency_cm-1": 889, "symmetry": "E (⊥ c)", "relative_intensity": 22, "raman_active": true, "kinetic_energy": "N 94%", "motion": "stretches Ge–N"}, {"frequency_cm-1": 901, "symmetry": "E (⊥ c)", "relative_intensity": 7, "raman_active": true, "kinetic_energy": "N 95%", "motion": "stretches Ge–N"}, {"frequency_cm-1": 917, "symmetry": "B1", "relative_intensity": null, "raman_active": true, "kinetic_energy": "N 97%", "motion": "stretches Ge–N"}, {"frequency_cm-1": 920, "symmetry": "B2", "relative_intensity": null, "raman_active": true, "kinetic_energy": "N 94%", "motion": "stretches Ge–N"}, {"frequency_cm-1": 1030, "symmetry": "E (⊥ c)", "relative_intensity": 50, "raman_active": true, "kinetic_energy": "N 93%", "motion": "stretches Ge–N"}]}}, "structure": {"cell": {"a": 10.261, "c": 5.107}, "sites": [["Y", "2a", 0, 0, 0], ["Y", "4c", 0.1824, 0.6824, 0.0075], ["Ge", "4c", 0.379, 0.879, 0.0792], ["Ge", "8d", 0.0799, 0.2071, 0.5624], ["N", "2b", 0.5, 0, 0.1345], ["N", "4c", 0.3506, 0.8506, 0.726], ["N", "8d", 0.0795, 0.8165, 0.7082], ["N", "8d", 0.0857, 0.2123, 0.2026]], "relaxed_in": "r²SCAN", "starting_structure": "a calculated one from the Materials Project"}, "ground_state": {"method": "r²SCAN", "program": "dft", "energy_above_hull_meV_per_atom": 34, "magnetic_order": "none"}, "notes_on_the_results": {"notes": ["The second strongest line, at 754 cm⁻¹, is 93% as strong as the strongest, so a small error could make them change places. No line or strength counts as a value, since the structure is unstable.", "The Born charges, as means over directions and each element's atoms, are 3.73 for Y, 3.17 for Ge and −2.74 for N. A line's dipole needn't follow from the mean Born charges, since their principal values run from 2.54 to 3.81 for Ge and from −4.75 to −1.35 for N.", "An imaginary frequency means that in r²SCAN the crystal would distort along that vibration. Moving the atoms along the vibration at 150i cm⁻¹ would lower the space group to Cm or Pc, or further, depending on how its components are combined."]}, "run_times": {"this_property": ["r²SCAN DFPT Γ-point phonons, permittivity and Born charges with their ground state (40 atoms, 24 k-points, further k-points of its own for the field's response): 8 s on one H100 GPU."]}}